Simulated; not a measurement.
{"formula": "MgSnN2", "space_group": "Pna2_1", "property": "piezoelectric response", "method": {"name": "r²SCAN, from the Berry phases and stresses of strained cells, the Born charges and the vibrations at Γ, at 0 K", "program": "dft", "known_error": "In our tests of r²SCAN on three crystals like wurtzite, d₃₃ was 2 to 20% from the measured one, and a soft crystal's coefficients, or those whose electrons' and atoms' parts largely cancel, can be much further off."}, "notes": ["The coefficients are the independent ones of one domain, in Voigt's notation, with x along a and y in the plane of a and b. e is for a held strain, and d for a free crystal.", "The values leave out spin–orbit coupling.", "The remaining notes are on the crystal's structure and ground state.", "The gap in r²SCAN is typically 20 to 30% too narrow, by our tests."], "structure": {"cell": {"a": 5.913, "b": 6.878, "c": 5.477}, "sites": [["Mg", "4a", 0.0831, 0.1245, 0], ["Sn", "4a", 0.0834, 0.6257, 0.0029], ["N", "4a", 0.0788, 0.622, 0.3821], ["N", "4a", 0.0852, 0.1276, 0.3844]], "relaxed_in": "r²SCAN", "starting_structure": "a calculated one from the Materials Project"}, "values": {"largest_longitudinal_e_C_per_m2": 1.31, "largest_longitudinal_d_pC_per_N": 8.8, "largest_shear_d_pC_per_N": 11.2, "size_of_hydrostatic_d_pC_per_N": 1.1, "largest_longitudinal_g_mV_m_per_N": 81.1, "largest_thickness_coupling_k2_percent": 7.8, "largest_shear_thickness_coupling_k2_percent": 9.1, "largest_clamped_film_e31f_C_per_m2": 1.06, "largest_harvesting_figure_GPa": 11.3, "e_C_per_m2": {"e15": -0.39, "e24": -0.34, "e31": -0.53, "e32": -0.58, "e33": 1.31}, "d_pC_per_N": {"d15": -6.4, "d24": -5.3, "d31": -3.4, "d32": -4.3, "d33": 8.8}, "elastic_constants_GPa": {"C11": 235, "C12": 100, "C13": 80.2, "C22": 221, "C23": 81.2, "C33": 220, "C44": 65.4, "C55": 60.8, "C66": 68.9}}, "ground_state": {"method": "r²SCAN", "program": "dft", "energy_above_hull_meV_per_atom": 0, "magnetic_order": "none"}, "notes_on_the_results": {"notes": ["The longitudinal e is largest in size along c, at +1.31 C/m². Of that, −0.48 comes from the electrons with the atoms held, and +1.79 from the atoms' shifts, to which the vibration at 464 cm⁻¹ (72% N and 26% Mg, by kinetic energy) gives +0.93.", "A plate's most nearly longitudinal thickness vibration has a coupling k² of up to 7.8%, with the plate's normal along c. Along it, the static permittivity with the cell held is 10.4, and the stiffness against stretching is 220 GPa. A shear thickness vibration's k² is up to 9.1%, with the normal along (x, y, z) = (0.00, 0.56, 0.83).", "In a film that its substrate holds in the plane, the transverse coefficient e₃₁,f, which is the charge on its faces for a stretch in the plane, is up to 1.06 C/m² in size, with the film's normal along c. The harvesting figure e₃₁,f²/ε is up to 11.3 GPa, with the normal along c, where the film's relative permittivity is 11.3.", "In size, the largest longitudinal d is 8.8 pC/N, along c. The largest voltage coefficient g of a plate with electrodes on its faces, which is d over the free crystal's permittivity, both along its normal, is 81.1 mV m/N, along c. The largest shear coefficient of any cut is 11.2 pC/N in size, with the field along (x, y, z) = (0.00, 0.53, 0.85), and the shear in a plane that contains the field. The hydrostatic coefficient, which is the polarisation that an equal pressure on all sides gives, is 1.1 pC/N in size. For a field along the polar axis, in whichever sense gives the larger result, the least of the three principal strain coefficients is −4.3 pC/N."]}, "run_times": {"this_property": ["r²SCAN DFPT Γ-point phonons, permittivity and Born charges with their ground state (16 atoms, 72 k-points, 1,440-point k-mesh for the field's response in a reduced basis): 13 min on 16 vCPUs (Intel Xeon).", "r²SCAN single point with Berry-phase polarisation (16 atoms, 180 k-points): 99 s on 4 vCPUs (Intel Xeon).", "r²SCAN single point with Berry-phase polarisation, 6 runs (16 atoms, 180 k-points): 18 to 48 s each on 16 vCPUs, summing to 3.5 min.", "Together these used 4.4 vCPU-hours."]}}